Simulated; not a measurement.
{"formula": "TaRu3", "space_group": "P-6m2", "property": "a calculation that gave no result", "of": {"calculation": "a search for hops corrected by DFT", "settings": {"ion": "Ru", "by": "vacancy", "directions": 1}}, "method": {"name": "a search for hops corrected by DFT, for the crystal as relaxed in r²SCAN", "program": "UPET 0.3.1, and the DFT code"}, "caution": "The crystal's structure or ground state is in some doubt; see the notes after the results.", "structure": {"cell": {"a": 2.754, "c": 8.909}, "sites": [["Ta", "1a", 0, 0, 0], ["Ru", "1b", 0, 0, 0.5], ["Ru", "2h", "1/3", "2/3", 0.2661]], "relaxed_in": "r²SCAN", "starting_structure": "an ordered model of a disordered alloy, made by putting other elements into a structure from the Materials Project or the Crystallography Open Database and relaxing it with the learned potential PET-OMat"}, "ground_state": {"method": "r²SCAN", "program": "dft", "energy_above_hull_meV_per_atom": 311, "magnetic_order": "none"}, "notes_on_the_results": {"notes": ["No barrier is given for Ru by vacancies, since one candidate hop's saddle wasn't reached or wasn't sought, and the learned potential's rough energy halfway along it leaves open that this hop gives a lower path. The search ran in the learned potential PET-MAD, in a supercell of 48 atoms that repeats every 8.9 Å, with the crystal's lattice held. The vacancy is neutral, since the crystal is a metal. As the potential relaxes it in this supercell, without DFT, the vacancy is lowest at Ru1. It is 0.06 eV higher at Ru2. In r²SCAN, Ru2 is the lowest, and Ru1 is 0.13 eV higher. Energies are counted from the vacancy's lowest form, and the potential's values, in the same supercell, are in brackets. Those come from structures that the potential relaxed and DFT didn't. The vacancy's hop calculated in r²SCAN is one from Ru2 to Ru2, of 2.75 Å along a, with its saddle at 1.42 eV (1.41). The potential's own energies, on structures that it relaxed and DFT didn't, give 1.41 eV in this supercell. Taken as they stand, DFT's give a path in the ab plane at 1.42 eV. That figure fails a check, so it may be far off, and doesn't count as a value. The potential's own figures are also in doubt, since the top of a hop that may decide the barrier changes from 1.41 to 0.81 eV between supercells of 48 and 288 atoms. So large a fall of the potential's barrier probably isn't an effect of the cell's size. In 16 of 18 such falls that we tested, the saddle had slid off as it was relaxed again in the larger cell. Within one search, any second potential only recalculates the energies, with no atom moved, and its figures aren't given here.", "The remaining notes are on the crystal's structure and ground state.", "Another structure of this formula, one from the Materials Project in space group Pm-3m, lies 246 meV per atom below the crystal."]}, "run_times": {"this_calculation": ["The learned potential PET-MAD, relaxations and nudged elastic bands for a vacancy's hops (47 atoms, at least 3 paths, minima and saddles relaxed again with 287 atoms): 18 min on 16 vCPUs (AMD EPYC).", "The learned potential PET-MAD, finite-difference Hessian to precondition DFT's steps, 3 runs (47 atoms): 44 s each on 4 vCPUs (AMD EPYC), summing to 2.2 min.", "r²SCAN single point, 8 runs (47 atoms, 5×5×5 k-mesh): 35 s to 3.3 min each on 16 vCPUs (AMD EPYC), summing to 12 min.", "Together these used 8.0 vCPU-hours."]}}